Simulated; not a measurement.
{"formula": "WNiRh2", "space_group": "Pmmn", "property": "optical response and colour of a metal", "method": {"name": "r²SCAN", "program": "dft", "known_error": "In our tests on 21 metals, its reflectance near 633 nm missed the measured one by 4 percentage points in the median, but by 19 to 28 in copper, TiN and AuAl₂, and in an earlier test by 38 in VN."}, "notes": ["The spectrum is that of independent particles, without local fields or spin–orbit coupling. The free electrons' damping isn't calculated, but taken as 0.1 eV. The transitions between bands are smeared by 0.1 eV, and their lifetimes, which would smooth peaks and dips, are left out.", "A reflectance is a flat surface's at normal incidence, and the colour is that of its mirror reflection in daylight. They and ε are means over polarisations. The film is free-standing and has that mean ε, and the sunlight is AM1.5G. The sphere is far smaller than the wavelength, and a value for a range is a mean over photon energy.", "The lowest plasmon is taken as the first energy at which ε₁ rises through zero with an ε₂ under 2, or under 5 if that zero is sharp. The strongest peak of energy loss can lie far higher. Over 8 eV ε₁ often grazes zero, so the plasmon can be many eV wide, and another zero could have counted. Its energy hasn't been tested against measurement."], "structure": {"origin_choice": 2, "cell": {"a": 4.248, "b": 5.41, "c": 4.64}, "sites": [["W", "2a", 0.25, 0.25, 0.1626], ["Ni", "2b", 0.25, 0.75, 0.166], ["Rh", "4e", 0.25, 0.0032, 0.6792]], "relaxed_in": "r²SCAN", "starting_structure": "a calculated one from the Alexandria database"}, "values": {"unscreened_plasma_energy_of_free_electrons_eV": 3.55, "least_unscreened_plasma_energy_over_polarisations_eV": 2.95, "polarisation_of_plasmon_and_onset": "along a", "lowest_plasmon_eV": 10.18, "interband_onset_eV": null, "reflectance_percent": {"450 nm": 64, "550 nm": 60, "633 nm": 61, "650 nm": 60}, "permittivity_at_633_nm": {"ε1": 12, "ε2": 39}, "interband_ε2": {"0.5 eV": 72, "0.75 eV": 57, "1 eV": 53, "1.25 eV": 42, "1.5 eV": 35, "2 eV": 38, "3 eV": 36, "5 eV": 9.5}, "colour_CIELAB": {"L*": 82, "a*": 1, "b*": -3, "C*": 3}, "sunlight_absorbed_by_an_opaque_piece_percent": 37, "daylight_through_a_10_nm_film_percent": 10, "width_of_hyperbolic_range_eV": 0.0, "absorption_of_a_small_sphere_in_water_um2_per_um3": {"400 to 700 nm": 6.4, "700 to 1350 nm": 3.1}, "mean_interband_ε2_from_800_to_2500_nm": 50}, "ground_state": {"method": "r²SCAN", "program": "dft", "energy_above_hull_meV_per_atom": 0, "magnetic_order": "none"}, "notes_on_the_results": {"notes": ["The free electrons' plasma energy is 3.55 eV (4.1 along a, 3.5 along b and 3.0 along c). The plasmon is given for light polarised along a, where the crystal conducts best. That polarisation's ε₁ first rises through zero at 0.74 eV, but with an ε₂ of 66 that is too damped to count as a plasmon. The lowest zero that is sharp, or has little loss, is the plasmon at 10.18 eV.", "For light polarised along a, the ε₂ of the transitions between bands is already over 1 at 0.3 eV, the lowest energy that is looked at, so no onset is given. A clear window, in which it stays under 1 just above the plasmon, is looked for only where the plasmon lies under 5 eV.", "The absorption of a small sphere of it in water has no strong, clear peak between 0.5 and 5 eV, but rises to 47 μm² per μm³ by 5 eV. The sphere's plasmon needs ε₁ near −3.5 and a small ε₂.", "From 1.08 eV to 1.51 eV, ε₁ is negative for one polarisation and positive for another, and that is the widest of several such stretches. But to count as hyperbolic it has to be larger in size than ε₂ in both, and no such range is 0.05 eV wide. Within that stretch it comes nearest at 1.28 eV, where ε is −8.7 + 48i along a, 11 + 37i along b and 19 + 37i along c."]}, "run_times": {"this_property": ["r²SCAN single point with independent-particle optics (8 atoms, 560 k-points, 280-point k-mesh for the optics, 142 bands, k·p interpolation between the k-points): 1.9 min on 4 vCPUs (AMD EPYC)."]}}